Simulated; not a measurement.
{"formula": "BaVO2(AsO4)", "space_group": "P2_1/c", "property": "lattice thermal conductivity", "of": {"temperature_K": 600}, "method": {"name": "the phonons' Boltzmann equation with three-phonon, four-phonon and isotope scattering, and wave-like tunnelling between branches, on forces from r²SCAN", "program": "The DFT code, phono3py 4.13 and FourPhonon 1.3, with our own scripts for the force constants", "known_error": "In our test of r²SCAN near 300 K on 7 crystals with such strongly damped phonons, it was typically a factor of 1.4 from the measured value, and mostly too low."}, "notes": ["The crystal is taken as perfectly ordered, and any mixing of its elements on one kind of site, as in a solid solution, would usually lower the conductivity, and greatly if their masses differ widely.", "The conductivity is a mean over directions, for the perfect lattice as it is at 0 K, whether or not that survives to this temperature.", "The force constants were fitted to the forces in 70 randomly displaced supercells, with Born charges found by perturbation theory with r²SCAN.", "The strongest bonds set the cubic forces' share, which says little of a loosely held atom.", "The carriers' medians are weighted by the heat that each mode carries, and that of the free path needn't be the product of the other two. These medians follow whichever modes still carry the heat, so more scattering can raise them.", "Branches are counted from the lowest at each wavevector.", "The phonons' mesh has 175 wavevectors, and a listed mode's share of the heat is that of all its equivalent wavevectors together. The modes nearest Γ also stand for the longer waves that the mesh misses, so their shares, and those of the lowest frequencies, depend on the mesh. The four-phonon rates are sampled at random, so the lifetime and share of a mode that is scattered mostly that way can be far off.", "Tunnelling between branches is in the conductivity, and is left out of the shares of the heat and of the medians.", "Wavevectors q are in the reciprocal axes of the conventional cell.", "The remaining notes are on the crystal's structure and ground state.", "In our tests on thirteen oxides of pentavalent V, the gap in r²SCAN was from 13% narrower than the measured one to 30% wider, and more often wider."], "caution": "Some of these results are doubtful; see the notes after them.", "structure": {"cell": {"a": 5.743, "b": 10.223, "c": 8.913, "beta": 90.78}, "sites": [["Ba", "4e", 0.1443, 0.1947, 0.0869], ["V", "4e", 0.3465, 0.5908, 0.0862], ["As", "4e", 0.3461, 0.6148, 0.7198], ["O", "4e", 0.1037, 0.6381, 0.1602], ["O", "4e", 0.1063, 0.5786, 0.6229], ["O", "4e", 0.2857, 0.6761, 0.8941], ["O", "4e", 0.3092, 0.0621, 0.5225], ["O", "4e", 0.4759, 0.2273, 0.8586], ["O", "4e", 0.4876, 0.0326, 0.2345]], "relaxed_in": "r²SCAN", "starting_structure": "a calculated one from the Materials Project"}, "values": {"conductivity_W_per_m_K": 1.1, "conductivity_by_axis_W_per_m_K": {"a": 0.78, "b": 1.2, "c": 1.3}, "isotopically_pure_conductivity_W_per_m_K": 1.1, "conductivity_in_100_nm_grains_W_per_m_K": 1.0, "conductivity_by_axis_within_one_100_nm_grain_W_per_m_K": {"a": 0.72, "b": 1.1, "c": 1.2}, "frequency_below_which_heat_is_carried_in_100_nm_grains_cm-1": {"50%": 46, "90%": 317}, "percent_of_heat_by_the_lowest_three_branches_in_100_nm_grains": 62, "lattice_thermal_diffusivity_mm2_per_s": 0.41, "isochoric_heat_capacity_MJ_per_m3_K": 2.58, "heat_carriers": {"median_free_path_nm": 6.9, "median_speed_km_per_s": 2.3, "median_lifetime_ps": 3.1, "percent_of_heat_capacity_that_carries_half_the_heat": 0.55}, "frequency_below_which_heat_is_carried_cm-1": {"50%": 41, "90%": 269}, "percent_of_heat_by_frequency_cm-1": {"0 to 100": 81, "100 to 200": 6, "200 to 300": 3, "300 to 400": 3, "400 to 500": 1, "500 to 600": 1, "over 600": 5}, "percent_of_heat_by_branch": {"1": 23, "2": 24, "3": 19, "4": 4, "5": 3, "6": 2, "7 to 108": 25}, "modes_that_carry_the_most_heat": [{"branch": 3, "at": "q = (0, 0, 1/5)", "equivalent_wavevectors": 2, "frequency_cm-1": 38, "speed_km_per_s": 4.9, "lifetime_ps": 7.9, "percent_of_heat": 5.5}, {"branch": 3, "at": "q = (1/7, 0, 0)", "equivalent_wavevectors": 2, "frequency_cm-1": 31, "speed_km_per_s": 3.5, "lifetime_ps": 8.8, "percent_of_heat": 3.7}, {"branch": 2, "at": "q = (0, 1/5, 0)", "equivalent_wavevectors": 2, "frequency_cm-1": 19, "speed_km_per_s": 2.8, "lifetime_ps": 15, "percent_of_heat": 2.9}, {"branch": 3, "at": "q = (0, 1/5, 0)", "equivalent_wavevectors": 2, "frequency_cm-1": 35, "speed_km_per_s": 5.1, "lifetime_ps": 4.3, "percent_of_heat": 2.7}, {"branch": 2, "at": "q = (0, 1/5, 1/5)", "equivalent_wavevectors": 4, "frequency_cm-1": 30, "speed_km_per_s": 3.0, "lifetime_ps": 6.3, "percent_of_heat": 2.6}, {"branch": 1, "at": "q = (0, 0, 1/5)", "equivalent_wavevectors": 2, "frequency_cm-1": 22, "speed_km_per_s": 2.9, "lifetime_ps": 9.5, "percent_of_heat": 2.4}, {"branch": 1, "at": "q = (1/7, 0, −1/5)", "equivalent_wavevectors": 2, "frequency_cm-1": 23, "speed_km_per_s": 2.0, "lifetime_ps": 21, "percent_of_heat": 2.4}, {"branch": 1, "at": "q = (1/7, 0, 0)", "equivalent_wavevectors": 2, "frequency_cm-1": 20, "speed_km_per_s": 2.6, "lifetime_ps": 9.9, "percent_of_heat": 2.2}], "heat_capacity_weighted_anharmonic_linewidth_percent_of_frequency": 6.4, "cubic_forces_at_classical_thermal_displacements_percent_of_harmonic": 22, "four_phonon_percent_of_heat_carrying_phonons_scattering": 24, "tunnelling_percent_of_conductivity": 46}, "ground_state": {"method": "r²SCAN", "program": "dft", "energy_above_hull_meV_per_atom": 0, "magnetic_order": "none"}, "notes_on_the_results": {"notes": ["The conductivity would be 23% higher without four-phonon scattering, and unchanged in the relaxation-time approximation.", "Our own correction for the longest sound waves, which phono3py's mesh samples poorly, gives 9% of the conductivity.", "The grains' walls are taken to scatter every phonon. The conductivity in grains includes 0.50 W/(m K) of tunnelling, which was calculated again with the walls' scattering added to the modes' widths. The values by axis within one grain include tunnelling.", "Tunnelling isn't calculated again for the mean values without four-phonon scattering and with one isotope of each element, but is held at 0.50 W/(m K).", "By the fitted force constants, the lowest optical mode at Γ is 48 cm⁻¹, with 51% of its kinetic energy on Ba, 23% on O and 20% on As; and the lowest mode of the waves that double the cell, at q = (0, 1/2, 0), is 37 cm⁻¹, with 45% of its kinetic energy on Ba, 24% on O, 20% on As and 11% on V. Under 40 cm⁻¹ the fit can be off by tens of cm⁻¹, and can hide a weak instability. A mode can be low because its atoms are heavy, so these shares needn't show which atom is held most loosely.", "At 600 K its phonons are strongly damped. Heat then also shifts their frequencies, which is left out, and can change the value by a third or more.", "A separate calculation of its harmonic spectrum, by frozen waves, found no imaginary mode at its own wavevectors."]}, "run_times": {"this_property": ["Drawing of randomly displaced supercells: 6 s on 4 vCPUs (AMD EPYC).", "r²SCAN single point, 74 runs: from 9 s (180 atoms, 1 k-point) to 52 s (180 atoms, 4 k-points) on 16 vCPUs (AMD EPYC), summing to 30 min.", "r²SCAN DFPT permittivity and Born charges with their ground state (36 atoms, 24 k-points, further k-points of its own for the field's response): 4.2 min on 4 vCPUs (Intel Xeon).", "phono3py and FourPhonon, phonon Boltzmann transport with three-phonon scattering and randomly sampled four-phonon processes, after a fit of force constants to given forces (36 atoms, 175 three-phonon q-points): 14 min on 16 vCPUs (AMD EPYC).", "Together these used 12 vCPU-hours."]}}